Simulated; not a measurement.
{"material": "amorphous SiO₂/largely crystalline HfO₂ with an oxide layer of 75% Li and 25% Ta", "family": "dipole layers between amorphous silica and largely crystalline hafnia", "design": {"dopant": "Ta", "codopant": "Li", "share": 75}, "added_cations_1e14_per_cm2": {"Li": 5.44, "Ta": 1.81}, "method": "Learned potentials made this structure. NEP89 quenched the two films, and PET-MAD relaxed them, and then, with every mass set to 25 u, melted the middle of the stack at 5000 K, held it at 3200 K for 4.5 ps, cooled it to 1400 K in 9 ps and then to 100 K, and relaxed it. r²SCAN at 500 eV (PAW, Γ point, dipole correction) then relaxed it for up to 12 steps, towards 0.12 eV/Å. Atoms tagged 0 stayed where the potentials put them, and those tagged 2 moved as one body. The undoped stacks' and crystalline oxides' values were calculated beforehand in the DFT code, with the same PAW files. A threshold shift is the vacuum step of a blank, which is the same stack with a layer of HfO₂, less this stack's.", "check_against_measurements": "This method missed its check: for six elements, differences between mean shifts were 0.32 V off, where 0.25 was allowed and predicting no change gives 0.44. That supports a large change's direction, and not its size. The other quantities are unchecked. No measured shift was compared for Li.", "limits": "There is no silicon channel, gate metal or fixed charge, and the layer was put at the interface by hand. The potentials have no explicit long-range electrostatics. PET-MAD's energies favour large dipoles more than r²SCAN's do, so it probably exaggerates differences between layers. The slab's free faces can set its gap. The melt's height is fixed by an assumed volume for each oxide, which the added thickness mostly repeats.", "note": "This is one small glass. Its step scatters from glass to glass by 0.6 to 1.2 V, depending on the layer, so only the mean of many is a prediction. A state's shares are as the DFT code divides it among the atoms, and another division would give other shares.", "zero_of_the_shifts": "The blank only adds HfO₂ to HfO₂, which should shift nothing, yet its vacuum step lies 0.26 ± 0.05 V from that of the stack with no layer, for an unknown cause. So the zero of these shifts is unsure by about that much, and those from the blank were mostly more negative than the measured ones.", "threshold_shift_of_all_cells_V": {"mean": -0.899, "standard_error": 0.077, "cells": 127, "mean_from_the_stack_with_no_layer": -0.644}, "r2SCAN": {"vacuum_step_hafnia_less_silica_eV": 0.271, "slab_gap_eV": 3.926, "highest_filled_state_shares": {"O": 0.96, "Si": 0.0, "Hf": 0.04, "Li": 0.0, "Ta": 0.0}, "lowest_empty_state_shares": {"O": 0.67, "Si": 0.3, "Hf": 0.0, "Li": 0.02, "Ta": 0.01}, "threshold_shift_V": -1.298, "largest_force_left_eV_per_angstrom": 0.071, "dopants": {"Li": {"effective_coordination_number": 3.04, "oxygen_bond_angstrom": 1.979, "share_of_its_oxygens_on_Si": 0.47, "share_of_its_oxygens_on_Hf": 0.65}, "Ta": {"effective_coordination_number": 4.07, "oxygen_bond_angstrom": 1.886, "share_of_its_oxygens_on_Si": 0.33, "share_of_its_oxygens_on_Hf": 0.56}}, "Si_O_Si_bridges": 44, "oxygens_on_one_Si": 8, "O_O_bonds": 0}, "structure_from_the_learned_potentials": {"cell_angstrom": [10.5, 10.5, 28.0], "elements": "O Si O Si O O O O O O Si O Si O O O O Si O Si O O O Si O O Si O O O O Si Si Si O O Si O Si O O O O O O O Si Si Si O Si O Si Si O Si O O O O Si O Si Si O O O O O O Si O O Hf O O O O O O O Hf O O Hf O O Hf Hf Hf Hf O O O O O Hf O O O O O Hf O Hf Hf Hf O Hf O Hf Hf O O O Hf O Hf Hf O O O O Hf O O O O O O Hf O O Hf O O Hf O O Hf Hf O O O O Li Li Li O O Li O Li O O O Ta O Li Ta", "tags": "1000110001011011010110111001100111110001110011100010011110000100000001001121121222111222111222112121122121211221121121122122122221122211211222111111111111111111", "positions_angstrom": [[1.03, 3.896, 9.503], [8.499, 0.38, 6.56], [6.005, 5.307, 8.152], [9.253, 5.872, 7.094], [6.574, 1.565, 12.603], [6.803, 4.026, 10.241], [2.183, 1.842, 8.34], [8.112, 10.235, 8.003], [0.698, 2.908, 6.42], [6.385, 9.052, 9.574], [9.8, 2.844, 7.267], [0.576, 6.229, 10.404], [1.009, 2.294, 9.357], [5.594, 0.103, 7.533], [4.706, 3.87, 12.37], [8.713, 2.299, 11.177], [1.512, 9.627, 8.009], [6.135, 8.126, 10.868], [10.091, 1.973, 8.603], [9.599, 6.788, 9.935], [4.283, 3.868, 9.77], [7.318, 10.379, 5.548], [6.789, 1.035, 9.874], [3.873, 4.548, 11.189], [7.199, 8.253, 12.135], [7.854, 5.862, 6.262], [1.434, 7.113, 6.245], [8.488, 10.363, 11.524], [2.672, 8.269, 10.012], [1.994, 0.681, 5.98], [9.397, 4.352, 7.633], [8.777, 8.813, 12.012], [10.173, 2.324, 11.843], [10.037, 1.289, 14.841], [9.645, 8.324, 13.188], [4.722, 8.439, 11.562], [5.011, 2.874, 6.345], [5.503, 6.865, 6.044], [4.252, 7.87, 6.052], [6.408, 6.662, 10.279], [3.028, 5.788, 16.851], [0.801, 1.64, 10.822], [9.069, 6.907, 8.358], [4.816, 9.271, 5.336], [9.37, 8.301, 10.497], [3.966, 6.124, 10.865], [7.177, 5.429, 10.992], [2.5, 8.381, 8.4], [2.096, 2.129, 6.736], [8.59, 2.023, 6.537], [3.362, 7.544, 11.358], [5.71, 4.23, 5.763], [5.738, 3.947, 9.028], [0.939, 4.721, 10.897], [8.733, 5.673, 10.693], [7.508, 1.216, 11.364], [10.464, 3.947, 11.983], [1.685, 7.072, 7.865], [0.053, 6.23, 6.127], [9.991, 10.393, 6.253], [1.025, 9.971, 6.479], [6.878, 5.542, 12.552], [6.66, 10.376, 8.715], [6.28, 5.552, 6.551], [3.852, 8.416, 7.519], [5.303, 1.534, 5.463], [3.381, 3.003, 6.31], [5.571, 2.79, 7.889], [1.128, 8.597, 5.65], [10.334, 1.613, 13.238], [5.718, 0.02, 5.91], [2.946, 6.941, 5.559], [0.216, 2.986, 17.964], [8.232, 9.321, 16.471], [6.403, 9.363, 20.844], [7.845, 7.845, 17.957], [1.361, 5.203, 14.991], [6.401, 4.116, 20.845], [9.726, 2.856, 15.366], [8.154, 3.79, 22.656], [8.153, 9.042, 22.657], [4.651, 5.231, 21.139], [1.945, 8.169, 15.473], [9.974, 8.049, 16.579], [9.792, 1.421, 18.569], [9.902, 9.364, 20.84], [1.16, 1.348, 22.604], [8.152, 10.479, 21.131], [1.131, 4.458, 17.028], [3.069, 1.348, 18.419], [8.11, 3.877, 16.312], [9.905, 1.39, 20.65], [4.654, 1.348, 22.603], [2.9, 4.118, 20.846], [4.547, 5.348, 19.014], [1.214, 0.464, 18.921], [4.654, 10.478, 21.131], [4.668, 0.177, 19.048], [1.15, 3.788, 22.664], [4.335, 1.421, 14.28], [7.322, 8.286, 14.98], [6.402, 6.641, 20.654], [2.902, 7.894, 22.235], [8.75, 0.302, 14.965], [2.902, 2.641, 22.231], [4.482, 4.209, 17.15], [9.903, 2.644, 22.232], [4.919, 6.72, 14.556], [1.13, 9.516, 16.894], [1.148, 9.041, 22.658], [1.152, 5.229, 21.138], [9.722, 6.764, 18.268], [4.472, 4.034, 15.152], [2.905, 1.394, 20.643], [6.541, 10.362, 16.935], [2.995, 6.923, 18.564], [4.648, 3.788, 22.659], [6.401, 6.52, 18.529], [2.793, 6.608, 14.723], [9.906, 4.113, 20.845], [8.145, 1.351, 22.601], [1.139, 5.567, 18.782], [1.158, 6.601, 22.607], [1.151, 10.48, 21.13], [7.694, 5.508, 15.044], [2.907, 6.644, 20.651], [2.901, 9.369, 20.849], [9.902, 6.64, 20.654], [8.154, 6.6, 22.609], [9.679, 5.263, 16.934], [6.473, 1.161, 18.443], [6.401, 1.391, 20.645], [4.654, 9.038, 22.657], [6.403, 7.892, 22.236], [2.684, 3.115, 17.352], [7.982, 2.481, 17.819], [9.903, 7.896, 22.233], [4.76, 7.779, 18.158], [1.434, 8.148, 18.378], [6.4, 2.643, 22.229], [8.154, 5.23, 21.136], [4.653, 6.598, 22.613], [2.986, 10.498, 16.97], [4.972, 2.486, 18.043], [9.812, 10.431, 17.266], [10.472, 7.77, 14.714], [9.467, 10.093, 9.626], [0.16, 4.133, 14.057], [6.871, 2.782, 15.073], [6.405, 4.963, 17.197], [2.807, 0.781, 15.161], [2.327, 4.429, 11.64], [7.07, 0.862, 14.5], [8.134, 0.218, 19.134], [8.199, 5.601, 19.091], [0.906, 0.604, 15.369], [5.314, 2.857, 13.921], [2.602, 7.308, 12.753], [4.76, 9.52, 17.434], [6.724, 6.734, 14.132]]}, "structure_after_r2SCAN": {"cell_angstrom": [10.5, 10.5, 28.0], "elements": "O Si O Si O O O O O O Si O Si O O O O Si O Si O O O Si O O Si O O O O Si Si Si O O Si O Si O O O O O O O Si Si Si O Si O Si Si O Si O O O O Si O Si Si O O O O O O Si O O Hf O O O O O O O Hf O O Hf O O Hf Hf Hf Hf O O O O O Hf O O O O O Hf O Hf Hf Hf O Hf O Hf Hf O O O Hf O Hf Hf O O O O Hf O O O O O O Hf O O Hf O O Hf O O Hf Hf O O O O Li Li Li O O Li O Li O O O Ta O Li Ta", "tags": "1000110001011011010110111001100111110001110011100010011110000100000001001121121222111222111222112121122121211221121121122122122221122211211222111111111111111111", "positions_angstrom": [[1.025, 3.965, 9.404], [8.499, 0.38, 6.56], [6.005, 5.307, 8.152], [9.253, 5.872, 7.094], [6.642, 1.832, 12.496], [6.818, 4.023, 10.222], [2.183, 1.842, 8.34], [8.112, 10.235, 8.003], [0.698, 2.908, 6.42], [6.433, 9.007, 9.515], [9.8, 2.844, 7.267], [0.573, 6.315, 10.346], [1.022, 2.353, 9.325], [5.594, 0.103, 7.533], [4.743, 4.099, 12.244], [8.782, 2.328, 10.996], [1.512, 9.627, 8.009], [6.139, 8.112, 10.816], [10.091, 1.973, 8.603], [9.581, 6.844, 9.925], [4.26, 3.92, 9.702], [7.318, 10.379, 5.548], [6.771, 1.036, 9.855], [3.846, 4.675, 11.08], [7.216, 8.267, 12.08], [7.854, 5.862, 6.262], [1.434, 7.113, 6.245], [8.465, 10.428, 11.511], [2.635, 8.404, 9.998], [1.994, 0.681, 5.98], [9.397, 4.352, 7.633], [8.784, 8.886, 11.962], [10.194, 2.438, 11.745], [10.142, 1.533, 14.739], [9.627, 8.324, 13.122], [4.737, 8.497, 11.47], [5.011, 2.874, 6.345], [5.503, 6.865, 6.044], [4.252, 7.87, 6.052], [6.361, 6.616, 10.319], [3.209, 6.056, 16.681], [0.873, 1.747, 10.798], [9.069, 6.907, 8.358], [4.816, 9.271, 5.336], [9.355, 8.374, 10.446], [3.849, 6.232, 10.647], [7.185, 5.408, 11.028], [2.5, 8.381, 8.4], [2.096, 2.129, 6.736], [8.59, 2.023, 6.537], [3.357, 7.638, 11.278], [5.71, 4.23, 5.763], [5.738, 3.947, 9.028], [0.942, 4.802, 10.798], [8.72, 5.73, 10.671], [7.54, 1.318, 11.309], [10.447, 4.061, 11.874], [1.685, 7.072, 7.865], [0.053, 6.23, 6.127], [9.991, 10.393, 6.253], [1.025, 9.971, 6.479], [6.962, 5.513, 12.593], [6.66, 10.376, 8.715], [6.28, 5.552, 6.551], [3.852, 8.416, 7.519], [5.303, 1.534, 5.463], [3.381, 3.003, 6.31], [5.571, 2.79, 7.889], [1.128, 8.597, 5.65], [10.348, 1.743, 13.123], [5.718, 0.02, 5.91], [2.946, 6.941, 5.559], [0.432, 3.3, 17.825], [8.409, 9.629, 16.372], [6.603, 9.685, 20.601], [8.044, 8.172, 17.83], [1.531, 5.438, 14.828], [6.6, 4.438, 20.602], [9.906, 3.115, 15.231], [8.353, 4.112, 22.413], [8.352, 9.364, 22.414], [4.85, 5.552, 20.896], [2.162, 8.379, 15.354], [10.141, 8.343, 16.396], [9.979, 1.733, 18.353], [10.101, 9.686, 20.598], [1.359, 1.67, 22.361], [8.351, 10.801, 20.888], [1.348, 4.738, 16.861], [3.261, 1.638, 18.191], [8.331, 4.24, 16.199], [10.104, 1.712, 20.407], [4.853, 1.67, 22.36], [3.099, 4.439, 20.603], [4.741, 5.676, 18.782], [1.415, 0.759, 18.69], [4.853, 10.8, 20.889], [4.865, 0.474, 18.801], [1.35, 4.11, 22.421], [4.609, 1.754, 14.316], [7.438, 8.59, 14.898], [6.602, 6.962, 20.411], [3.101, 8.216, 21.993], [8.831, 0.59, 14.871], [3.101, 2.963, 21.988], [4.682, 4.511, 16.974], [10.102, 2.966, 21.989], [5.129, 7.021, 14.415], [1.324, 9.8, 16.693], [1.347, 9.363, 22.415], [1.352, 5.551, 20.896], [9.939, 7.07, 18.085], [4.634, 4.426, 14.958], [3.104, 1.716, 20.401], [6.694, 10.749, 16.659], [3.186, 7.255, 18.351], [4.847, 4.11, 22.417], [6.595, 6.841, 18.309], [3.003, 6.803, 14.633], [10.105, 4.435, 20.602], [8.344, 1.673, 22.358], [1.358, 5.869, 18.596], [1.358, 6.923, 22.365], [1.35, 10.802, 20.888], [7.989, 5.877, 14.927], [3.106, 6.966, 20.408], [3.1, 9.69, 20.606], [10.101, 6.962, 20.411], [8.353, 6.922, 22.366], [9.928, 5.571, 16.743], [6.653, 1.484, 18.232], [6.6, 1.713, 20.402], [4.853, 9.36, 22.414], [6.602, 8.214, 21.993], [2.892, 3.373, 17.086], [8.183, 2.801, 17.655], [10.102, 8.218, 21.99], [4.949, 8.088, 17.894], [1.588, 8.439, 18.199], [6.6, 2.965, 21.986], [8.354, 5.552, 20.893], [4.852, 6.919, 22.37], [3.173, 10.781, 16.745], [5.16, 2.816, 17.885], [10.025, 10.729, 17.069], [10.596, 7.801, 14.623], [9.469, 10.194, 9.611], [0.298, 4.366, 13.933], [7.061, 3.16, 14.959], [6.593, 5.272, 16.987], [2.978, 1.116, 14.997], [2.316, 4.496, 11.553], [6.999, 1.114, 14.843], [8.31, 0.488, 18.87], [8.396, 5.887, 18.84], [1.058, 0.861, 15.17], [5.522, 3.19, 13.81], [2.641, 7.401, 12.672], [4.935, 9.848, 17.157], [6.931, 7.036, 14.011]]}, "run_times": ["melt and quench of 2 cells with the learned potential PET-MAD, 64 runs (160 atoms): 2,686 to 5,239 s each on 4 vCPUs (AMD EPYC, Intel Xeon).", "r²SCAN relaxation, 127 runs (160 atoms): 99 to 911 s each on 16 vCPUs (AMD EPYC, Intel Xeon).", "HSE06 single point, 3 runs (160 atoms): 622 to 738 s each on 16 vCPUs (Intel Xeon)."]}